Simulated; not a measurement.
{"what": "The passage of one He atom from the gas through hexagonal bilayer SiO₂ with no defect.", "series": ["Gases through hexagonal bilayer SiO₂ with no defect (the gas changes)", "He through openings in hexagonal bilayer SiO₂ (the opening changes)", "He through sheets with no defect (the sheet changes)"], "method": "Plane-wave PAW DFT in VASP 6.6.1, with Gaussian smearing of 0.01 eV, and a correction of the energy for the cell's dipole. Structures, and every value that names no other method, are from r²SCAN+rVV10 on Γ alone, at its own lattice constant. Structures, paths and vibrations are on quicker settings (450 eV, coarser grids and softer datasets), and the values under energies are single points at 500 eV. At each minimum and top the next lower total moment was tried too. So was the next higher, if the free guest and the empty sheet have that much, if moments were opposed, or if the gap for turning a spin was under 1.2 eV. Where a low-lying state had two or more unpaired electrons on separate atoms, one start with those opposed was tried as well. The values of HSE06+D3(BJ), rev-vdW-DF2, RPBE+D3(0) are single points at those structures, from r²SCAN+rVV10's lowest spin state and any of another total within 0.4 eV, and not their own minima or saddles. HSE06's coarse exchange grid moves a helium atom's energy with its place, so each of its values counts from the lone atom at that same place. D3 is added by the library dftd3, with no three-body term. The periodic cell is neutral, with one guest, and the sheet free-standing, with no substrate or field. Spin is collinear, with no spin–orbit coupling. Energies are static, with no zero-point or thermal terms, except where they say so.", "search": "The learned potential PET-MAD-S 1.6 proposed the structures. It relaxed the gas from 36 random places and turns within the sheet, each at a fixed height and within 2.8 Å of the cell's middle, and from ten above it. From 3 of the lowest of those in which the gas and the sheet stayed whole, it pulled the gas out to both sides, which gave 3 whole ways through. r²SCAN+rVV10 followed the lowest from end to end, by our own optimiser: each image was relaxed across the path, with a spring to its proposed place, and the saddles of any highest humps were then converged with no spring. A saddle's order was tested only in the gas's own vibrations. Minima were relaxed in r²SCAN+rVV10 with every atom free and the cell fixed. No way was tried on which the gas comes out in pieces or changes atoms with the sheet, and reactions weren't searched for, so a lower route or minimum may exist.", "lab_check": "This kind missed four of its five marks against measurements, in r²SCAN+rVV10, one of them only for want of two rates. The barriers out of bilayer silica's cage for Ar, Kr and Xe are 1% under, 11% over and 22% over those that we infer from release temperatures on Ru (Zhong et al., Adv. Funct. Mater. 29, 1806583), so their rise from Ar to Xe is 57% too steep. Ten wells on graphene are 19% deeper in all than values scaled from graphite's, and neon's twice as deep. Three wells' heights are within 4%. Of twelve measured limits on rates through perfect sheets, ten are met, and for two we have no rate. We found no measured barrier for a known vacancy, boundary or hole, so those are unchecked.", "known_errors": "The search can miss a lower path or minimum. Eight random cases were searched again, harder and from another seed: seven gave the same within 2 meV, and one a top 16% higher. In cells 1.8 times as large, three cases on graphene and h-BN had tops and wells within 7%. The other functionals are at the main one's lattice constant, so part of their spread is strain. In graphene and h-BN, RPBE gains about 0.8 eV for each Å by which the sheet's bonds lengthen in all, which can be most of a low barrier, and rev-vdW-DF2 a third of that. On the chalcogenides that turns the relaxations' noise into up to 0.01 eV, or all of helium's well. ", "definitions": "Energies count from the free, relaxed gas and the empty sheet, unless they say otherwise. The path runs from above the sheet to below it. A height is that of the gas's centre of mass over the sheet's middle plane, as that lies about the opening. A well is a minimum in which the gas is whole, and none of its atoms lies within 1.2 times their covalent radii's sum of one of the sheet's. A minimum that fails that test counts as bonded, but for a noble gas's. The energy that is simply called the well's is that of the lowest before the path's first hump, or where the faces are alike, of any deeper one after its last, whose mirror image would come first. One within the opening is any between the first and last humps, and can lie outside the sheet. The contacts are the shortest, and the tightest for the atoms' covalent radii, and needn't be whole shells. An element's widening is the mean move, away from the gas and within the sheet's plane, of its atom that is nearest to the gas and any up to 0.3 Å further.", "empty_sheet": {"cell": "Si28O56", "lattice_constant_A": 5.261, "faces_are_alike": true, "widest_straight_channel_radius_to_the_nuclei_A": 2.61, "cell_moment_muB": 0, "gap_between_the_cells_levels_at_Γ_eV": {"r²SCAN+rVV10": 6.09, "HSE06+D3(BJ)": 7.34}}, "free_gas": {"moment_muB": 0}, "energies": {"top_over_the_free_gas_eV": {"r²SCAN+rVV10": 0.073, "HSE06+D3(BJ)": 0.096, "rev-vdW-DF2": 0.109, "RPBE+D3(0)": 0.116}, "well_over_the_free_gas_eV": {"r²SCAN+rVV10": -0.021, "HSE06+D3(BJ)": -0.026, "rev-vdW-DF2": -0.027, "RPBE+D3(0)": -0.036}, "well_within_the_opening_over_the_free_gas_eV": {"r²SCAN+rVV10": -0.047, "HSE06+D3(BJ)": -0.025, "rev-vdW-DF2": -0.043, "RPBE+D3(0)": -0.039}, "top_over_the_well_eV": {"r²SCAN+rVV10": 0.094, "HSE06+D3(BJ)": 0.122, "rev-vdW-DF2": 0.136, "RPBE+D3(0)": 0.152}, "top_over_the_well_within_the_opening_eV": {"r²SCAN+rVV10": 0.121, "HSE06+D3(BJ)": 0.121, "rev-vdW-DF2": 0.152, "RPBE+D3(0)": 0.155}}, "agreement": {"top_over_the_free_gas": "The 4 functionals span 0.043 eV (59% of r²SCAN+rVV10's value), and agree on the sign.", "well_over_the_free_gas": "The 4 functionals span 0.015 eV (71% of r²SCAN+rVV10's value), and agree on the sign."}, "the_gas's_vibrations_per_cm": {"about": "Harmonic, with the sheet held still, and negative where imaginary. Those under about 100 are within the noise.", "at_the_top": [253, 274], "along_the_path": -115}, "what_zero_point_energy_would_add_to_the_top_eV": 0.033, "rates": {"about": "Passages a second through one opening, from the gas at 1 bar, by harmonic transition-state theory with no tunnelling: the prefactor times exp(−top/kT). The prefactor has the ideal gas's free energy, and its vibrations and zero-point energy, free and at the top, with the sheet held still and soft or imaginary modes taken as at least 50 cm⁻¹. It counts one saddle, however many alike there are, and assumes that the opening is empty, so it's rough, by a factor of ten or more. A method whose rate would exceed that at which the gas arrives at the channel is left out.", "at_25_C": {"the_gas's_entropy_J_per_mol_K": 126, "log10_of_arrivals_per_s": 9.2, "log10_of_the_prefactor_per_s": 7.0, "log10_of_the_rate_per_s": {"r²SCAN+rVV10": 5.8, "HSE06+D3(BJ)": 5.4, "rev-vdW-DF2": 5.2, "RPBE+D3(0)": 5.1}, "spread_in_decades": 0.7}, "at_400_C": {"the_gas's_entropy_J_per_mol_K": 143, "log10_of_arrivals_per_s": 9.0, "log10_of_the_prefactor_per_s": 7.2, "log10_of_the_rate_per_s": {"r²SCAN+rVV10": 6.7, "HSE06+D3(BJ)": 6.5, "rev-vdW-DF2": 6.4, "RPBE+D3(0)": 6.4}, "spread_in_decades": 0.3}}, "well_before_the_top": {"height_A": 3.9, "closest_contacts_A": ["He to O 3.14", "He to O 3.16", "He to O 3.16", "He to O 3.16", "He to O 3.16", "He to O 3.18"], "bader_charge_e": -0.01, "largest_move_of_a_sheet_atom_A": 0.02, "cell_moment_muB": 0, "gap_between_the_cells_levels_at_Γ_eV": {"r²SCAN+rVV10": 6.1, "HSE06+D3(BJ)": 7.34}}, "well_within_the_opening": {"height_A": -0.01, "closest_contacts_A": ["He to O 3.04", "He to O 3.04", "He to O 3.04", "He to O 3.04", "He to O 3.04", "He to O 3.04", "He to Si 3.43", "He to Si 3.43", "He to Si 3.43", "He to Si 3.43", "He to Si 3.43", "He to Si 3.43"], "bader_charge_e": -0.01, "widening_A": {"O": 0.01, "Si": 0.0}, "largest_move_of_a_sheet_atom_A": 0.04, "cell_moment_muB": 0, "gap_between_the_cells_levels_at_Γ_eV": {"r²SCAN+rVV10": 6.17, "HSE06+D3(BJ)": 7.4}}, "top_of_the_path": {"height_A": -2.11, "closest_contacts_A": ["He to O 2.63", "He to O 2.63", "He to O 2.63", "He to O 2.65", "He to O 2.65", "He to O 2.65", "He to Si 3.08", "He to Si 3.08", "He to Si 3.08", "He to Si 3.08", "He to Si 3.08", "He to Si 3.08"], "bader_charge_e": -0.01, "widening_A": {"O": 0.01, "Si": 0.0}, "largest_move_of_a_sheet_atom_A": 0.04, "cell_moment_muB": 0, "gap_between_the_cells_levels_at_Γ_eV": {"r²SCAN+rVV10": 6.13, "HSE06+D3(BJ)": 7.37}, "energy_of_deforming_the_sheet_alone_eV": 0.0}, "path": {"about": "In r²SCAN+rVV10 on the quicker settings, with the smearing's entropy. Here energies count from the first image, in which the gas is already near the sheet, at about -0.01 eV from the free gas. The images include the saddles that were climbed. The others are only roughly relaxed, on springs, and can lie a few per cent over those. Of two humps that mirror each other only one was climbed. ", "images_height_A": [5.15, 4.6, 4.06, 3.52, 2.99, 2.44, 1.9, 1.36, 0.81, 0.27, -0.27, -0.82, -1.36, -2.11, -2.45, -2.99, -3.52, -4.06, -4.6, -5.15], "images_eV": [0.0, -0.01, -0.01, -0.01, 0.03, 0.07, 0.08, 0.03, -0.02, -0.04, -0.04, -0.02, 0.03, 0.08, 0.07, 0.03, 0.0, -0.01, -0.01, 0.0], "saddles": [{"height_A": -2.11, "eV": 0.08}]}, "structures": {"about": "Cartesian positions in Å, from r²SCAN+rVV10, of the guest and then of 24 of the sheet's atoms about its way.", "cell": [[13.154, 4.557, 0.0], [-10.523, 9.113, 0.0], [0.0, 0.0, 18.0]], "empty": ["Si 0.00 3.04 1.61", "O 0.00 3.04 0.00", "Si 0.00 3.04 -1.61", "Si 2.63 1.52 -1.61", "O 1.33 2.30 2.15", "O 1.30 2.26 -2.15", "O 2.61 0.00 2.15", "O 2.65 0.00 -2.15", "O -1.30 2.26 2.15", "O -1.33 2.30 -2.15", "Si -2.63 -1.52 1.61", "O -2.63 -1.52 0.00", "Si -2.63 -1.52 -1.61", "Si 0.00 -3.04 1.61", "Si 0.00 -3.04 -1.61", "O -1.30 -2.26 2.15", "O -1.33 -2.30 -2.15", "Si -2.63 1.52 1.61", "O -2.63 1.52 0.00", "Si -2.63 1.52 -1.61", "O -2.65 0.00 2.15", "O -2.61 0.00 -2.15", "O 1.33 -2.30 2.15", "O 1.30 -2.26 -2.15"], "well_before_the_top": ["He 0.01 0.00 3.90", "Si 0.00 3.04 1.61", "O 0.00 3.04 0.00", "Si 0.00 3.04 -1.61", "Si 2.63 1.52 -1.61", "O 1.32 2.28 2.15", "O 1.30 2.25 -2.15", "O 2.62 0.00 2.15", "O 2.66 0.00 -2.15", "O -1.31 2.27 2.15", "O -1.33 2.31 -2.15", "Si -2.63 -1.52 1.61", "O -2.63 -1.52 0.00", "Si -2.63 -1.52 -1.61", "Si 0.00 -3.04 1.61", "Si 0.00 -3.04 -1.61", "O -1.31 -2.27 2.15", "O -1.33 -2.31 -2.15", "Si -2.63 1.52 1.61", "O -2.63 1.52 0.00", "Si -2.63 1.52 -1.61", "O -2.64 0.00 2.15", "O -2.60 0.00 -2.15", "O 1.32 -2.28 2.15", "O 1.30 -2.25 -2.15"], "well_within_the_opening": ["He 0.00 0.00 -0.01", "Si 0.00 3.04 1.61", "O 0.00 3.04 0.00", "Si 0.00 3.04 -1.61", "Si 2.63 1.52 -1.61", "O 1.35 2.33 2.15", "O 1.32 2.28 -2.15", "O 2.57 0.00 2.14", "O 2.63 0.00 -2.15", "O -1.28 2.22 2.14", "O -1.31 2.28 -2.15", "Si -2.63 -1.52 1.61", "O -2.64 -1.52 0.00", "Si -2.63 -1.52 -1.61", "Si 0.00 -3.04 1.61", "Si 0.00 -3.04 -1.61", "O -1.28 -2.22 2.15", "O -1.31 -2.28 -2.15", "Si -2.63 1.52 1.61", "O -2.64 1.52 0.00", "Si -2.63 1.52 -1.61", "O -2.69 0.00 2.14", "O -2.63 0.00 -2.15", "O 1.35 -2.33 2.14", "O 1.32 -2.28 -2.15"], "top_of_the_path": ["He 0.00 0.00 -2.11", "Si 0.00 3.04 1.61", "O 0.00 3.04 0.00", "Si 0.00 3.04 -1.61", "Si 2.63 1.52 -1.61", "O 1.32 2.29 2.15", "O 1.32 2.29 -2.15", "O 2.61 0.00 2.15", "O 2.63 0.00 -2.15", "O -1.31 2.26 2.15", "O -1.32 2.28 -2.15", "Si -2.63 -1.52 1.61", "O -2.63 -1.52 0.00", "Si -2.63 -1.52 -1.61", "Si 0.00 -3.04 1.61", "Si 0.00 -3.04 -1.61", "O -1.31 -2.26 2.15", "O -1.32 -2.28 -2.15", "Si -2.63 1.52 1.61", "O -2.63 1.52 0.00", "Si -2.63 1.52 -1.61", "O -2.65 0.00 2.15", "O -2.65 0.00 -2.15", "O 1.32 -2.29 2.15", "O 1.32 -2.29 -2.15"]}, "run_times": ["r²SCAN+rVV10 relaxations of the perfect sheet's unit in VASP, at eight lattice constants (12 atoms): 2,775 s on 8 vCPUs (AMD EPYC).", "r²SCAN+rVV10 relaxation in VASP, with any trials of other spin states, 5 runs (84 to 85 atoms): 316 to 727 s each on 16 vCPUs (AMD EPYC, Intel Xeon).", "a search for resting places and paths, by the learned potential PET-MAD-S 1.6 (85 atoms): 242 s on 8 vCPUs (AMD EPYC).", "r²SCAN+rVV10 relaxation of one image across its path, in VASP, 20 runs (85 atoms): 190 to 505 s each on 16 vCPUs (AMD EPYC, Intel Xeon).", "r²SCAN+rVV10 search for a saddle in VASP, with the guest's vibrations and any trials of other spin states there (85 atoms): 775 s on 16 vCPUs (AMD EPYC).", "single points in VASP, with any trials of other spin states, by r²SCAN+rVV10, rev-vdW-DF2, RPBE+D3(0), 4 runs (84 to 85 atoms): 644 to 1,148 s each on 16 vCPUs (AMD EPYC, Intel Xeon).", "single points in VASP, with any trials of other spin states, by r²SCAN+rVV10, HSE06+D3(BJ), 4 runs (84 to 85 atoms): 429 to 597 s each on 32 vCPUs (AMD EPYC, Intel Xeon).", "single points in VASP, with any trials of other spin states, by r²SCAN+rVV10, HSE06+D3(BJ), 4 runs (1 atoms): 88 to 141 s each on 8 vCPUs (AMD EPYC).", "single points in VASP, with any trials of other spin states, by r²SCAN+rVV10 (84 atoms): 368 s on 16 vCPUs (AMD EPYC).", "single points in VASP, with any trials of other spin states, by r²SCAN+rVV10, rev-vdW-DF2, RPBE+D3(0) (1 atoms): 197 s on 8 vCPUs (AMD EPYC).", "single points in VASP, with any trials of other spin states, by r²SCAN+rVV10 (1 atoms): 49 s on 8 vCPUs (AMD EPYC)."]}